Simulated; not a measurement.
{"formula": "Mn2CrSbO6", "space_group": "P2_1/c", "property": "band gap and magnetic moments under pressure", "method": {"name": "r²SCAN+U (U = 1.7 eV on Mn and 1 eV on Cr), from cells of slightly less and more volume with the shape and atoms relaxed, at 0 K", "program": "dft", "known_error": "In our tests of r²SCAN on nine mostly stiff crystals without moments, the gap's dE/d ln V was on average 1.0 eV from the measured one and its dE/dP 7 meV per GPa, though a soft crystal's error per GPa can be many times that, and those tests say nothing of a magnet's slopes."}, "notes": ["The slopes leave out spin–orbit coupling, which can change them.", "The remaining notes are on the crystal's structure and ground state.", "In our tests on oxides, the gap in r²SCAN with a U missed measured ones by 0.5 eV on average, and was about as often too wide as too narrow.", "r²SCAN+U can choose the wrong magnetic order, or give one to a crystal that really has none."], "values": {"gap_slope_with_pressure_meV_per_GPa": 12.2, "gap_slope_with_log_volume_eV": -2.36, "least_direct_gap_slope_with_log_volume_eV": -1.98, "log_moment_slope_with_log_volume": 0.13, "hydrostatic_bulk_modulus_GPa": 193}, "structure": {"cell": {"a": 5.225, "b": 5.375, "c": 9.17, "beta": 124.25}, "sites": [["Mn", "4e", 0.2334, 0.0517, 0.7471], ["Cr", "2a", 0, 0, 0], ["Sb", "2d", 0.5, 0, 0.5], ["O", "4e", 0.1291, 0.1915, 0.4395], ["O", "4e", 0.2472, 0.694, 0.4344], ["O", "4e", 0.3714, 0.0543, 0.2512]], "relaxed_in": "r²SCAN+U (U = 1.7 eV on Mn and 1 eV on Cr)", "starting_structure": "a measured one from the Crystallography Open Database"}, "ground_state": {"method": "r²SCAN+U", "program": "dft", "energy_above_hull_meV_per_atom": 31, "band_gap_eV": 2.4, "band_gap_with_spin_orbit_eV": 2.4, "magnetic_order": "antiferromagnetic"}, "notes_on_the_results": {"notes": ["With 2% less and more volume (steps of 0.02 in ln V), and the shape and atoms relaxed, in the same magnetic order, the pressure changes by +4.03 and −3.70 GPa, which is a bulk modulus of 193 GPa. Each 1% of volume changes a by 0.35%, b by 0.27% and c by 0.39%, and the angles too.", "The r²SCAN+U gap changes by +46 meV when squeezed and by −48 meV when stretched, so dE/d ln V is −2.36 eV and dE/dP is 12.2 meV per GPa.", "The least direct gap changes by +38 meV when squeezed and by −41 meV when stretched, so its dE/d ln V is −1.98 eV and its dE/dP is 10.3 meV per GPa.", "The integral of the spin density's size, which is 1.27 μB per atom, changes by −0.26% when squeezed and by +0.25% when stretched, so d ln m/d ln V is 0.13."]}, "run_times": {"this_property": ["r²SCAN+U relaxation in a fixed cell, 7 runs (40 atoms, 96 k-points, spin-polarised): from 51 s (1 step) to 1.9 min (4 steps) on 16 vCPUs (AMD EPYC), summing to 11 min.", "r²SCAN+U single point with band energies, 3 runs (40 atoms, 96 k-points, bands at 35 k-points, spin-polarised): 45 to 65 s each on 16 vCPUs (AMD EPYC), summing to 2.7 min.", "Together these used 3.6 vCPU-hours."]}}